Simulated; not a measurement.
{"formula": "La2GaSi2", "space_group": "C2/m", "property": "relaxed structure and formation energy", "method": {"name": "r²SCAN", "program": "dft", "known_error": "On alloys and other crystals with few anions or none in our tests, it missed measured formation enthalpies by 0.05 eV per atom and volumes by 1.5% on average. Its competing phases and elements may have used any of our builds. Put on one zero, their energies agreed within 0.13 meV per atom in nine of ten, but about one magnetic run in fifty ended in another state."}, "notes": ["The hull is built from a list of measured and predicted phases of these elements, in the same method. Most of those were relaxed by a learned potential and then loosely by DFT, which in a few left the potential's cell as it was.", "The states at the Fermi level are averaged over about 0.1 eV.", "A label such as La1 counts that element's sites, in the structure's order.", "The formation energy is relative to double hcp La, α-Ga and diamond Si."], "values": {"formation_energy_eV_per_atom": -0.774, "energy_above_hull_meV_per_atom": 36, "cohesive_energy_eV_per_atom": 4.78, "band_gap_eV": 0.0, "states_at_fermi_level_per_eV_per_atom": 0.3, "unenhanced_sommerfeld_coefficient_mJ_per_K2_per_mol_of_atoms": 0.71, "density_g_per_cm3": 5.51, "volume_Å3_per_atom": 24.33, "magnetic_order": "none", "dimensions_of_bonding": 3, "is_polar": false, "nearest_neighbours_Å": {"Si–Si": 2.34, "Ga–Si": 2.42, "La–Si": 3.13}, "neighbours": {"La1": "6 Si at 3.13 to 3.37 Å, 2 Ga at 3.17 Å and 1 La at 3.26 Å", "La2": "7 Si at 3.15 to 3.37 Å and 4 Ga (1 at 3.17, 2 at 3.34 and 1 at 3.42 Å)", "Ga": "3 Si (1 at 2.42 and 2 at 2.46 Å) and 6 La (3 at 3.17, 2 at 3.34 and 1 at 3.42 Å)", "Si1": "1 Si at 2.34 Å, 2 Ga at 2.46 Å and 6 La at 3.18 to 3.37 Å", "Si2": "1 Ga at 2.42 Å and 7 La at 3.13 to 3.37 Å"}, "lowest_mixture_of_other_formulas": [{"formula": "LaGaSi", "space_group": "I4_1md", "share_of_atoms": 0.6, "formation_energy_eV_per_atom": -0.81, "structure_is_from": "the Materials Project"}, {"formula": "LaSi", "space_group": "Cmcm", "share_of_atoms": 0.4, "formation_energy_eV_per_atom": -0.809, "structure_is_from": "the Materials Project"}], "energy_above_that_mixture_meV_per_atom": 36}, "structure": {"cell": {"a": 11.328, "b": 4.228, "c": 10.85, "beta": 110.58}, "sites": [["La", "4i", 0.0886, 0, 0.41], ["La", "4i", 0.2996, 0, 0.857], ["Ga", "4i", 0.4409, 0, 0.1924], ["Si", "4i", 0.0452, 0, 0.9184], ["Si", "4i", 0.3439, 0, 0.3582]], "relaxed_in": "r²SCAN", "before_relaxation": {"source": "a guess, made by putting other elements into a known structure and scaling its cell", "space_group": "C2/m", "cell": {"a": 11.278, "b": 4.252, "c": 10.89, "beta": 112.33}, "sites": [["La", "4i", 0.0909, 0, 0.4108], ["La", "4i", 0.2984, 0, 0.8535], ["Ga", "4i", 0.4551, 0, 0.2046], ["Si", "4i", 0.0611, 0, 0.9263], ["Si", "4i", 0.3416, 0, 0.3604]]}}, "notes_on_the_results": {"notes": ["DFT reaches this structure both by itself and after a learned potential has taken the relaxation's first steps. No distortion of lower symmetry was looked for, except any that an order of spins or orbitals brings, so the crystal may be unstable against one.", "Another structure of this formula, one built by analogy with a form of La₂InSi₂, in space group Pbam, lies 50 meV per atom above the crystal.", "No lower state came from starting with parallel or opposed spins."]}, "run_times": {"relaxation_and_ground_state": ["The learned potential PET-MAD, first guess at the structure, which DFT may not use (10 atoms): 13 s on 4 vCPUs (AMD EPYC).", "r²SCAN single point, 4 runs (10 atoms): from 21 s (144 k-points, light settings) to 32 s (48 k-points, spin-polarised) on 4 vCPUs (Intel Xeon), summing to 1.8 min.", "r²SCAN single point, 9 runs: from 6 s (10 atoms, 144 k-points, spin-polarised, light settings) to 25 s (20 atoms, 72 k-points, spin-polarised, light settings) on 16 vCPUs, summing to 2.3 min.", "r²SCAN relaxation, 2 runs (10 atoms): 13 s (100 k-points, 6 steps) and 22 s (180 k-points, 5 steps) on 16 vCPUs (Intel Xeon).", "r²SCAN single point with band energies (10 atoms, 200 k-points, bands at 282 k-points): 24 s on 16 vCPUs (Intel Xeon).", "Together these used 60 vCPU-minutes."]}}